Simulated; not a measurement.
{"formula": "MnN", "space_group": "Pmmn", "property": "surface energy and work function", "of": {"face": "(1 0 1)", "termination": "3 Mn, with 2 N at 0.30 Å beneath it as cut"}, "method": {"name": "r²SCAN on a slab", "program": "dft", "known_error": "In our r²SCAN tests on four faces of Fe and Ni, work functions were 0.25 to 1.0 eV too low, and Fe's mean surface energy matched measurement; other magnets' are untested."}, "notes": ["The slab was started in the crystal's magnetic order, and no other was tried at the face.", "The surface stress is rough: in our test on one face of a metal, it went from 0.8 to 1.9 N/m with the mesh and the thickness.", "The moments are sizes, for each element's outermost atoms, however deep those lie. Each is within a sphere whose radius is about 0.4 of its atom's shortest bond, so a change in that bond at the face changes the value by that alone.", "The cut breaks 11.4 Mn–Mn (2.63 to 3.00 Å) and 11.4 Mn–N (1.90 to 2.02 Å) bonds per nm², for the two new faces together.", "The slab is bare and stoichiometric. A learned potential (PET-OMat) chose its cut and starting positions, from which r²SCAN relaxed it. A reconstruction may have been missed, and no other thickness was tried.", "The remaining notes are on the crystal's structure and ground state.", "r²SCAN can give a metal moments that are too large, or that the real one lacks, and can choose the wrong order.", "r²SCAN's large moments on Mn made several metals' volumes over 5% too large in our tests."], "structure": {"origin_choice": 2, "cell": {"a": 3.477, "b": 9.763, "c": 4.124}, "sites": [["Mn", "2a", 0.25, 0.25, 0.0559], ["Mn", "4e", 0.25, 0.6, 0.4684], ["N", "2b", 0.25, 0.75, 0.1924], ["N", "4e", 0.25, 0.0878, 0.3491]], "relaxed_in": "r²SCAN", "starting_structure": "a calculated one from the Alexandria database", "slab": {"atoms": 60, "thickness_A": 13.3, "surface_cell": {"a": 5.39, "b": 9.76, "gamma": 90.0}}}, "values": {"surface_energy_J_per_m2": 1.09, "work_function_eV": 4.04, "tensile_surface_stress_averaged_over_directions_N_per_m": -0.3, "outer_atoms_move_out_from_slab_middle_A": {"Mn": -0.28}, "moment_within_spheres_of_topmost_atoms_μB": {"Mn": {"least": 2.92, "greatest": 3.25}}, "their_moment_within_spheres_in_the_crystal_μB": {"Mn": {"least": 2.48, "greatest": 3.36}}}, "ground_state": {"method": "r²SCAN", "program": "dft", "energy_above_hull_meV_per_atom": 174, "magnetic_order": "antiferromagnetic"}, "notes_on_the_results": {"notes": ["The remaining notes are on the crystal's structure and ground state.", "The crystal lies 174 meV per atom above another structure of this formula, one from the Materials Project in space group Fm-3m."]}, "run_times": {"this_property": ["The learned potential PET-OMat, first guess at the structure, which DFT may not use (12 atoms): 8 s on 4 vCPUs (AMD EPYC).", "The learned potential PET-OMat, screening and relaxations of candidate slabs, 3 runs (at most 96 atoms): from 40 s (1 face) to 4.2 min (13 faces) on 16 vCPUs, summing to 6.8 min.", "r²SCAN relaxation in a fixed cell, 3 runs (spin-polarised, cell with vacuum, 7 steps): from 45 s (24 atoms, 99 k-points) to 2.1 min (60 atoms, 28 k-points) on 16 vCPUs (AMD EPYC), summing to 4.5 min.", "r²SCAN single point, 6 runs (spin-polarised): from 36 s (12 atoms, 1,568 k-points) to 4.1 min (60 atoms, 66 k-points, cell with vacuum) on 16 vCPUs, summing to 8.1 min.", "Together these used 5.2 vCPU-hours.", "These runs were for 3 cuts of its faces together."]}}